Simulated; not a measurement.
{"formula": "Zn2SnO4", "space_group": "P4_122", "property": "a dopant's or impurity's charge states, levels and formation energy", "of": {"defect": "Na on Zn's site", "site": ["Zn", "4a", 0, 0.225, 0]}, "series": ["Guests on Zn's site in Zn2SnO4 (P4_122)", "Na on Zn's site in different crystals"], "results": {"r²SCAN": {"method": {"name": "r²SCAN supercell at one k-point, searched from several starting structures in PBEsol, corrected for its size, and set against HSE06's band edges, with the energies of the states that are stable or nearly so from a larger supercell of 280 atoms", "program": "VASP 6.6.1 for the supercells and the alignment of the band edges, and our DFT code for the host's permittivities, gap in HSE06 and competing phases, with our own scripts for the search, the relaxations and the size correction", "known_error": "As it's run here, 23 levels of single acceptors were 0.20 eV from measured ones on average, or 48% of their mean depth, and mostly too deep. It gave no value for 1 more, which may be the harder ones. The tests of the method as it's run here weren't blind: the calculation, and our rules for which values count, were refined after results on those cases had been seen, though nothing was fitted to them. With earlier builds and no larger supercell, a blind test missed our pass mark on 15 acceptors, whose depths were 0.20 eV from measured ones on average (75% of the mean depth), and mostly too large. Localised holes have come out as much as 0.8 eV too deep, which for Zn in Ga₂O₃ was 108% of the measured depth. Formation energies were checked only for 8 interstitial 3d metals in Si, and were 0.43 eV (16%) from measured ones on average, and mostly too low.", "formation_energies": "They are VASP's, all raised by 0.11 eV, which is our DFT code's difference from it on single points at a charge of −1, each with its own elements. That is because VASP's PAW files here are lighter."}, "values": {"host_band_gap_in_HSE06_eV": 3.27, "stable_charges": [0, -1], "further_charges_may_be_stable": true, "transition_levels": [{"charges": "0/-1", "rests_on": "the carrier's orbital in the distorted cell without it, which avoids self-interaction", "above_valence_band_eV": 0.86, "below_conduction_band_eV": 2.41, "kind": "hole localised at the defect"}], "formation_energy_with_fermi_level_at_valence_band_top_eV": {"+1": 2.24, "0": 2.15, "-1": 3.01}, "formation_energy_with_fermi_level_in_mid_gap_eV": 1.37, "growth_for_these_energies": {"favours_the_defect": "most", "chemical_potentials_from_elements_at_0_K_eV": {"Na": -2.42, "Zn": -2.18}, "in_equilibrium_with": ["the phases into which the crystal would decompose, in its place", "O₂ gas at 1000 K and 1 bar", "solid ZnO from the Materials Project", "solid SnO₂ from the Materials Project", "solid Na₂SnO₃ from the Materials Project"]}, "unpaired_electrons": {"0": 1, "-1": 0}}, "bader_charges": {"method": "Bader's partition of r²SCAN's density in our DFT code, on VASP's structures and spins, in units of e. They are usually much smaller than formal charges.", "by_the_cell's_charge": {"−1": {"guest": 0.85, "atom_that_it_replaces": 1.35, "nearest_neighbours": [{"element": "O", "count": 6, "mean_charge": -1.32, "in_the_perfect_crystal": -1.31}]}}}, "second_code": {"method": "Our DFT code repeated the stable states in r²SCAN as single points on VASP's structures and spins, with its own PAW files and its own energies of the elements. It then searched each for a lower electronic state, with the spin free and the atoms held. The structures, the band edges, any change in a larger supercell and any hydrogen-like estimate are taken from the first calculation, so those aren't checked. For a localised carrier only the closed shell at its structure was repeated, since its energy is taken from that.", "levels_above_valence_band": {"(0/−1)": {"VASP_eV": 0.86, "dft_eV": 0.85, "difference_as_percent_of_the_gap": -0.4}}, "formation_energy_from_the_elements_in_mid_gap": {"VASP_eV": 1.03, "dft_eV": 1.14, "difference_as_percent": 10.5}, "search_by_charge": {"−1": "It found no state more than 0.05 eV lower."}}}, "HSE06": {"method": {"name": "HSE06 supercell at one k-point, with the atoms relaxed from where r²SCAN left them after a search in PBEsol, and also from where the other hybrid did, and corrected for its size, with r²SCAN's changes of energy in a larger supercell of 280 atoms", "program": "Our DFT code, after the semilocal runs in VASP 6.6.1, with our own scripts for the search, the relaxations and the size correction", "known_error": "As it's run here, 22 levels of single acceptors were 0.12 eV from measured ones on average, or 29% of their mean depth. It gave no value for 2 more, which may be the harder ones. The tests of the method as it's run here weren't blind: the calculation, and our rules for which values count, were refined after results on those cases had been seen, though nothing was fitted to them. It usually binds a localised hole less deeply than the study in r²SCAN does."}, "values": {"host_band_gap_eV": 3.31, "stable_charges": [1, 0, -1], "further_charges_may_be_stable": true, "transition_levels": [{"charges": "+1/0", "above_valence_band_eV": 0.46, "below_conduction_band_eV": 2.85}, {"charges": "0/-1", "above_valence_band_eV": 0.53, "below_conduction_band_eV": 2.78}], "capture_of_a_carrier": {"charge_before": 0, "captures": "electron", "zero_phonon_line_eV": 2.78, "relaxation_energy_eV": 1.15, "mean_phonon_energy_meV": 48, "huang_rhys_factor": 24.1, "classical_barrier_to_nonradiative_capture_eV": 0.58, "emission_peak_if_radiative_eV": 1.63, "emission_width_at_300_K_eV": 0.65}}}, "DD-RSH-CAM": {"method": {"name": "DD-RSH-CAM supercell at one k-point, with the atoms relaxed from where r²SCAN left them after a search in PBEsol, and from its own state with a further hole, and corrected for its size, with r²SCAN's changes of energy in a larger supercell of 280 atoms", "program": "Our DFT code, after the semilocal runs in VASP 6.6.1, with our own scripts for the search, the relaxations and the size correction", "known_error": "As it's run here, 20 levels of single acceptors were 0.53 eV from measured ones on average, or 122% of their mean depth, and mostly too deep. We count that as a miss. It gave no value for 4 more, which may be the harder ones. The tests of the method as it's run here weren't blind: the calculation, and our rules for which values count, were refined after results on those cases had been seen, though nothing was fitted to them. Localised holes have come out over 1 eV too deep, which for Li in MgO is over 150% of the measured depth."}, "values": {"host_band_gap_eV": 4.78, "stable_charges": [1, 0, -1], "further_charges_may_be_stable": true, "transition_levels": [{"charges": "+1/0", "above_valence_band_eV": 1.56, "below_conduction_band_eV": 3.22}, {"charges": "0/-1", "above_valence_band_eV": 1.84, "below_conduction_band_eV": 2.93}], "capture_of_a_carrier": {"charge_before": 0, "captures": "electron", "zero_phonon_line_eV": 2.93, "relaxation_energy_eV": 1.42, "mean_phonon_energy_meV": 47, "huang_rhys_factor": 30.2, "classical_barrier_to_nonradiative_capture_eV": 0.4, "emission_peak_if_radiative_eV": 1.51, "emission_width_at_300_K_eV": 0.72}}}}, "agreement": "The functionals r²SCAN, HSE06 and DD-RSH-CAM agree that this defect can turn negative (an acceptor level), but not on whether it can also turn positive (a donor level): in r²SCAN it is stable at a charge of 0 and −1; in HSE06 and DD-RSH-CAM at +1, 0 and −1. A level counts here however deep it is, and needn't dope the crystal. Further charges may be stable in each. Of the levels that can be compared, (0/−1) differs most: r²SCAN, HSE06 and DD-RSH-CAM put it 26%, 16% and 38% of the way up their gaps, and differ by 22% of the gap. These results aren't independent: the hybrids start from r²SCAN's structures and spins, from each other's, or from their own with a further hole, and try no other charge, and r²SCAN takes HSE06's band edges. At a charge of +1 their spins differ, with a net moment of 0 μB in r²SCAN, 0 μB in HSE06 and 2 μB in DD-RSH-CAM.", "formation_energy_from_the_elements_in_mid_gap": {"about": "The guest comes from its element at 0 K, and any atom that it replaces returns to its own, so no compound limits their chemical potentials. The Fermi level is in the middle of HSE06's gap, and each method has its own lowest charge there. The elements have r²SCAN's structures and magnetic orders in each method, but for weak moments and moves worth under 0.05 eV, and any change that r²SCAN found in a larger supercell is added in each, unless the notes on HSE06 say otherwise. Unless it's noted otherwise, the r²SCAN and rev-vdW-DF2 values are VASP's, shifted by our DFT code's difference from it on single points in r²SCAN. The HSE06 value comes from the same code and supercells as its levels, with no dispersion forces. The rev-vdW-DF2 value comes from single points in VASP on r²SCAN's structures and spins, at each charge within 0.5 eV of the lowest in r²SCAN. HSE06's and rev-vdW-DF2's formation energies haven't been checked against measurements.", "r²SCAN": {"program": "VASP, shifted towards our DFT code", "charge": -1, "energy_eV": 1.14}, "HSE06": {"program": "our DFT code", "charge": -1, "energy_eV": 1.28, "by_charge_with_fermi_level_at_valence_band_top_eV": {"+1": 1.94, "0": 2.4, "−1": 2.93}}, "rev-vdW-DF2": {"program": "VASP, shifted towards our DFT code", "charge": -1, "energy_eV": 1.14}, "agreement": {"on_the_sign": "they agree", "spread_eV": 0.14, "spread_as_percent_of_the_mean_size": 12}}, "explaining_quantities": {"about": "These are for the first supercell, and the charges that came out stable, except those whose energy is only an estimate. Each functional relaxes from the last one's structure, and stops once it's predicted to gain under 8 meV more (16 in r²SCAN, after its first step), so distances may be a few hundredths of an Å off its own minimum, or still the last one's. One k-point can split bonds that should be equal, by as much as 6% for a soft centre in a narrow gap, and so a splitting of that size doesn't show a real distortion. A guest's move off its site may be false too. Orbitals are Kohn–Sham ones at the supercell's one k-point, which misses the band edges, and count from that functional's own valence-band top with no correction for the cell's charge, so they aren't transition levels. The nearest atoms needn't all be bonded.", "host_band_edges_on_r²SCAN's_structure_with_the_mean_potentials_aligned": {"r²SCAN": {"valence_band_top_eV": 0.0, "conduction_band_bottom_eV": 2.01}, "HSE06": {"valence_band_top_eV": -0.96, "conduction_band_bottom_eV": 2.31}}, "host_static_permittivity_in_r²SCAN_principal_values": [10.9, 10.9, 10.9], "r²SCAN": {"moments_and_shares": "within VASP's atomic spheres", "nearest_atoms_of_the_replaced_atom_Å": {"O": [2.05, 2.05, 2.11, 2.11, 2.21, 2.21]}, "by_charge": {"0": {"nearest_atoms_Å": {"O": [2.2, 2.21, 2.25, 2.26, 2.28, 2.29]}, "guest_off_its_site_Å": 0.03, "largest_move_of_a_host_atom_Å": 0.2, "percent_of_the_trapped_carrier_on_the_guest": 0}, "-1": {"no_atom_moved_in_this_functional": true, "nearest_atoms_Å": {"O": [2.19, 2.19, 2.24, 2.24, 2.29, 2.29]}, "guest_off_its_site_Å": 0.03, "largest_move_of_a_host_atom_Å": 0.14, "the_cell's_moment_μB": 0, "highest_filled_orbital": {"eV": 0.07, "percent_on_the_guest": 0}, "lowest_empty_orbital": {"eV": 2.81, "percent_on_the_guest": 0}}}}, "HSE06": {"moments_and_shares": "Hirshfeld's and Voronoi's, in our DFT code", "nearest_atoms_of_the_replaced_atom_Å": {"O": [2.05, 2.05, 2.11, 2.11, 2.22, 2.22]}, "by_charge": {"+1": {"nearest_atoms_Å": {"O": [2.13, 2.18, 2.18, 2.2, 2.2, 2.34]}, "guest_off_its_site_Å": 0.29, "largest_move_of_a_host_atom_Å": 0.93, "the_cell's_moment_μB": 0, "highest_filled_orbital": {"eV": -0.01, "percent_on_the_guest": 0}, "lowest_empty_orbital": {"eV": 3.87, "percent_on_the_guest": 0}}, "0": {"nearest_atoms_Å": {"O": [2.2, 2.22, 2.26, 2.26, 2.27, 2.33]}, "guest_off_its_site_Å": 0.07, "largest_move_of_a_host_atom_Å": 0.22, "the_cell's_moment_μB": 1, "moment_on_the_guest_μB": 0.01, "highest_filled_orbital": {"eV": 0.02, "percent_on_the_guest": 0}, "lowest_empty_orbital": {"eV": 1.36, "percent_on_the_guest": 2}}, "-1": {"nearest_atoms_Å": {"O": [2.22, 2.22, 2.26, 2.26, 2.3, 2.3]}, "guest_off_its_site_Å": 0.03, "largest_move_of_a_host_atom_Å": 0.15, "the_cell's_moment_μB": 0, "highest_filled_orbital": {"eV": 0.08, "percent_on_the_guest": 0}, "lowest_empty_orbital": {"eV": 4.11, "percent_on_the_guest": 0}}}}, "DD-RSH-CAM": {"moments_and_shares": "Hirshfeld's and Voronoi's, in our DFT code", "nearest_atoms_of_the_replaced_atom_Å": {"O": [2.05, 2.05, 2.12, 2.12, 2.22, 2.21]}, "by_charge": {"+1": {"nearest_atoms_Å": {"O": [2.22, 2.22, 2.23, 2.22, 2.33, 2.33]}, "guest_off_its_site_Å": 0.11, "largest_move_of_a_host_atom_Å": 0.25, "the_cell's_moment_μB": 2, "moment_on_the_guest_μB": 0.03, "highest_filled_orbital": {"eV": -0.04, "percent_on_the_guest": 0}, "lowest_empty_orbital": {"eV": 3.67, "percent_on_the_guest": 4}}, "0": {"nearest_atoms_Å": {"O": [2.2, 2.23, 2.25, 2.26, 2.27, 2.36]}, "guest_off_its_site_Å": 0.1, "largest_move_of_a_host_atom_Å": 0.24, "the_cell's_moment_μB": 1, "moment_on_the_guest_μB": 0.01, "highest_filled_orbital": {"eV": 0.03, "percent_on_the_guest": 0}, "lowest_empty_orbital": {"eV": 3.86, "percent_on_the_guest": 3}}, "-1": {"nearest_atoms_Å": {"O": [2.22, 2.22, 2.27, 2.27, 2.31, 2.31]}, "guest_off_its_site_Å": 0.03, "largest_move_of_a_host_atom_Å": 0.16, "the_cell's_moment_μB": 0, "highest_filled_orbital": {"eV": 0.13, "percent_on_the_guest": 0}, "lowest_empty_orbital": {"eV": 5.61, "percent_on_the_guest": 0}}}}}, "structure": {"host": {"relaxed_in": "r²SCAN", "relaxed_by": "our DFT code", "cell": {"a": 6.133, "c": 8.615}, "sites": [["Zn", "4a", 0, 0.225, 0], ["Zn", "4c", 0.2538, 0.2538, 0.375], ["Sn", "4b", 0.5, 0.2339, 0], ["O", "8d", 0.0103, 0.2554, 0.7561], ["O", "8d", 0.2574, 0.4776, 0.9901]], "starting_structure": "a calculated one from the Alexandria database"}, "defect_in_r²SCAN": {"supercell_vectors_Å": [[6.133, 6.133, -8.615], [6.133, -6.133, -8.615], [-6.133, 6.133, -8.615]], "the_16_nearest_atoms_from_the_guest_by_charge_Å": {"0": [["O", -1.67, -1.43, 0.1], ["O", 1.67, -1.43, -0.18], ["O", -0.09, 0.16, 2.24], ["O", 0.17, 0.07, -2.25], ["O", -1.66, 1.57, 0.1], ["O", 1.67, 1.56, -0.11], ["Zn", -1.34, -1.4, 2.12], ["Zn", 1.45, -1.42, -2.16], ["Sn", -3.06, 0.02, 0.01], ["Sn", -1.43, 1.65, 2.15], ["Sn", 3.09, 0.05, -0.01], ["Sn", 1.48, 1.66, -2.16], ["Zn", -1.58, -2.97, -1.07], ["Zn", 1.57, -2.98, 1.05], ["Zn", -1.54, 0.13, -3.25], ["Zn", 1.56, 0.15, 3.25]], "-1": [["O", -1.67, -1.42, 0.1], ["O", 1.67, -1.42, -0.1], ["O", -0.1, 0.16, 2.23], ["O", 0.09, 0.16, -2.23], ["O", 1.66, 1.57, -0.11], ["O", -1.66, 1.57, 0.1], ["Zn", -1.35, -1.4, 2.12], ["Zn", 1.35, -1.4, -2.12], ["Sn", 3.06, 0.02, -0.01], ["Sn", -3.06, 0.02, 0.0], ["Sn", -1.43, 1.65, 2.15], ["Sn", 1.43, 1.65, -2.16], ["Zn", 1.57, -2.95, 1.06], ["Zn", -1.57, -2.96, -1.06], ["Zn", 1.55, 0.16, 3.24], ["Zn", -1.55, 0.16, -3.24]]}}}, "notes": {"on all the methods": ["Charges from +1 to −1 were calculated, in a supercell of 112 atoms whose images lie 12.2 Å apart. There, at one mean-value k-point, away from Γ, VASP relaxed 49 defect structures with PBEsol, and then, with r²SCAN, the best at each charge that the defect held. A relaxation stops, often at its first step in the second functional, once it is predicted to gain under 4 meV more in the first or 8 meV in the second (16 after its first step), and that gain is counted. One that runs out of steps may have up to 50 meV left. The size correction (after Kumagai and Oba) uses a static permittivity of 10.9. Of the structures in PBEsol, 16 began from random distortions on the reported site, at charges of +1 and −1, and twelve of these came to no usable end. Where PBEsol left other forms near the best there, the lowest few were relaxed in r²SCAN too. That stage found no clearly lower state that is counted. Each of two sites of Zn had its own search through the charges. The numbers here are for the site Zn1, on which the defect costs least in r²SCAN, to within 0.05 eV, at a charge of 0.", "The levels on the other site are only for information, and are from r²SCAN's energies in the first supercell, counted from HSE06's valence-band top. On Zn2 it costs 0.14 eV more in mid-gap, and has (0/−1) at 1.01 eV.", "Only the nearest neighbours are listed, so longer bonds may be left out.", "An element's sites are numbered in the order in which the structure lists them.", "Every value leaves out spin–orbit coupling, which in r²SCAN hardly changes the host's gap.", "The host was relaxed with its symmetry kept. On a coarser k-mesh that both codes took, VASP's gap with the supercell's PAW files differs from our DFT code's in HSE06 by −0.052 eV (−1.6%), and in DD-RSH-CAM by −0.070 eV (−1.5%). The conduction-band bottom is set by our DFT code's gap, so depths below it from VASP's cells would change by as much against VASP's own.", "DD-RSH-CAM's share of exact exchange comes from the electronic permittivity in r²SCAN, and wasn't made self-consistent. Fitted to the screening in the random-phase approximation on r²SCAN's bands, its inverse range is 1.46 Å⁻¹.", "The search can still miss a lower structure. In 91 settled defects of a random sample, twelve further random starting structures at each charge that they held lowered the least energy at some Fermi level by over 0.1 eV in 11, in r²SCAN's first supercell. The median of those falls was 0.4 eV (17% of the gap), and the largest 1.9 eV. Counting unstable charges too, 27 of 424 states fell by over 0.1 eV. This record's values include no such further random structures.", "To scale any error here, 0.1 eV is 3.1% of this crystal's gap in HSE06. The tests and other runs of ours that the methods' notes cite mostly used earlier builds of the programs."], "on r²SCAN": ["Aligned by the mean electrostatic potential, HSE06's valence-band top lies 0.96 eV below r²SCAN's, and its conduction-band bottom 0.30 eV above r²SCAN's, whose gap is 2.01 eV with the supercell's settings. Unless it is said below, a deep level stays put while those edges move, so its depth changes by that edge's shift.", "With r²SCAN, VASP also relaxed the states that are stable or nearly so in a larger supercell, of 280 atoms whose images lie 16.2 Å apart, and corrected them likewise. That changed their energies by −0.03 eV at +1, +0.03 eV at 0 with the hole trapped and −0.02 eV at −1. The results include those changes, while the structures and the relaxation that follows a capture are the first cell's. Any other charge takes the change of the nearest one that was repeated without a trapped carrier. Counting from the valence-band top, the first cell alone gave (0/−1) at 0.91 eV.", "At the level (0/−1) the hole is localised on and around one Zn (one with 6 O neighbours). Its energy is taken from the orbital that it empties, in the distorted cell with that orbital filled, since r²SCAN would spread it out, and moves with the valence-band top from r²SCAN to HSE06. It isn't known whether the defect can turn positive, since no starting structure put a second hole into the first one's distortion.", "At a charge of −1, it has 6 O at 2.19 to 2.29 Å, where Zn had 6 O at 2.05 to 2.21 Å. At a charge of 0 the defect has the localised hole. 32% of its orbital is on one Zn, with 53% in all on four O nearby. The Zn's 6 bonds to O, of 2.01 to 2.25 Å, change by between −0.18 and +0.03 Å.", "At a charge of +1 it or the atoms near it can rearrange, but the best such structure that was found misses being stable by 0.09 eV where it comes nearest: it has 6 O at 2.13 to 2.33 Å, where Zn had 6 O at 2.05 to 2.21 Å, and lies 0.3 Å off the site, and 2 O atoms have moved 0.9 Å off their sites, and two O have formed a bond of 1.53 Å.", "These energies put the crystal 7 meV per atom above its competing phases of other formulas, which is within the functional's error, so it is taken as level with them, which narrows the chemical potentials' range or fixes them.", "The following capture's numbers are only for information, and aren't settled, since the carrier is loosely trapped, and in an earlier test in GaN such a one's emission came out 0.8 eV too low, or 23% of its gap. At a charge of 0 the defect can capture an electron from the conduction-band bottom, which frees 2.41 eV. The atoms then move, by 1.7 amu^½ Å in mass-weighted distance, and give 0.69 eV to phonons, so the emission peaks at 1.72 eV. Of that relaxation, 0.26 eV is the correction for the cell's size, mostly for the ions' polarisation beyond it. The motion and its forces are only those within the cell. By the forces that set off that motion, the phonons' mean energy is 62 meV, and so the Huang–Rhys factor is 11. That makes the band 0.49 eV wide at half its height in the cold, and 0.54 eV at 300 K. The two states' parabolas cross 1.1 eV up, which is the classical barrier to capture without light. Any error in HSE06's gap passes into these energies.", "By this method a hole also traps itself in the perfect crystal, by 0.42 eV, so no more than the rest of its depth binds it to the defect.", "O₂ is taken as no richer than at 1000 K and 1 bar, and all else is at 0 K. With the Fermi level less than 0.26 eV below the conduction-band bottom its energy is below zero, so it would form until it had pushed the Fermi level back.", "In GaN, two holes that spread as far over their neighbours as this one still came out about 0.2 eV too deep, or 6% of its gap, in the larger supercell. HSE06 often makes so wide a gap too narrow, by a few tenths of an eV or, in the widest, by over 2 eV, so levels may lie further from one edge or both than is given, and one just inside the true gap may be missed. The edges' error also passes into the formation energies of charged states, and of those with a shallow or localised carrier.", "The chemical potentials rest on energies at 0 K in r²SCAN, by our DFT code, of the elements, the host and any competing phases, each relaxed within its symmetry and searched for lower magnetic states in small cells. Those phases were picked from lists of known and predicted crystals by earlier calculations and learned potentials' estimates, so one may have been missed. Unmeasured cells that seem to be only the host with a little of the guest weren't counted.", "The potentials depend on a compound of which our lists have no measured structure. If it isn't really so stable, the defect would usually cost less."], "on HSE06": ["Our DFT code then relaxed the perfect cell and five of the defect's structures in HSE06, on the same lattice. The perfect cell's atoms moved by up to 0.02 Å, which gained 0.12 eV, and the defect's structures were given the same moves beforehand. The valence-band top and the gap of 3.31 eV are HSE06's by our DFT code for the crystal's own cell, whose atoms were relaxed likewise, but on a k-mesh and with its symmetry kept. That widened the gap by 0.04 eV.", "At each structure's end our DFT code searched for a lower electronic state, with the net spin free. The atoms were held in that search, so it can miss a state that is lower only once they have moved. For the states that count it found none more than 0.03 eV lower.", "At a charge of 0 the defect was also relaxed from the structure and spin that it first had in DD-RSH-CAM, which gave the state that counts, whose gain on relaxing is from there.", "With r²SCAN, VASP also relaxed the states that are stable or nearly so in a larger supercell, of 280 atoms whose images lie 16.2 Å apart, and corrected them likewise. That changed their energies by −0.03 eV at +1, +0.03 eV at 0 and −0.02 eV at −1. HSE06 wasn't run in that cell, and its energies at those charges are given the same changes. Any other charge takes the change of the nearest one that was repeated without a trapped carrier. Where its own hole is spread and not trapped, that state takes the change of the one without it.", "As the Fermi level rises through the gap, the defect's charge goes from +1 to 0, then −1. (+1/0) lies 0.46 eV above the valence-band top and 2.85 eV below the conduction-band bottom. (0/−1) lies 0.53 eV above the valence-band top and 2.78 eV below the conduction-band bottom.", "Counting from the valence-band top, the study from r²SCAN's energies, in HSE06's gap of 3.27 eV on r²SCAN's structure, has (0/−1) at 0.86 eV. That study's energy at a charge of 0 isn't plain r²SCAN's, whose self-interaction tends to spread a carrier. The trapped hole's energy is taken from its orbital, as calculated in the same structure without that carrier.", "At a charge of −1, it has 6 O at 2.22 to 2.30 Å, where Zn had 6 O at 2.05 to 2.22 Å. At a charge of 0, with one unpaired electron and 80% of the atoms' spin on one O, it has 6 O at 2.20 to 2.33 Å, where Zn had 6 O at 2.05 to 2.22 Å. At a charge of +1, it has 6 O at 2.13 to 2.34 Å, where Zn had 6 O at 2.05 to 2.22 Å, and lies 0.3 Å off the site, and 2 O atoms have moved 0.9 Å off their sites, and two O have formed a bond of 1.47 Å.", "The defect's own relaxation in HSE06 gained 0.06 eV at +1, 0.02 eV at 0 and 0.01 eV at −1. With self-interaction taken out, the study in r²SCAN traps a hole 0.86 eV from the valence-band top, at a charge of 0. Methods can differ by half an eV or more on such a carrier, even on one structure.", "At a charge of 0 the defect can capture an electron from the conduction-band bottom, which frees 2.78 eV. The atoms then move, by 2.8 amu^½ Å in mass-weighted distance, and give 1.15 eV to phonons, so the emission peaks at 1.63 eV. Of that relaxation, 0.28 eV is the correction for the cell's size, mostly for the ions' polarisation beyond it. The motion and its forces are only those within the cell. By the forces that set off that motion, the phonons' mean energy is 48 meV, and so the Huang–Rhys factor is 24. That makes the band 0.55 eV wide at half its height in the cold, and 0.65 eV at 300 K. The two states' parabolas cross 0.58 eV up, which is the classical barrier to capture without light. Any error in HSE06's gap passes into these energies. Stiff modes rule the phonons' mean energy, so the Huang–Rhys factor is a lower bound. This hybrid's light, as it's calculated here, wasn't checked against measurement.", "No starting structure put a second hole into the first one's distortion, so a state with two may lie lower than any here, which would deepen its level or add one.", "The charge 0 is stable by only 0.04 eV, which is within this method's error, so it may not be stable at all. In the study in r²SCAN, the last hole at a charge of +1 is bound hardly more deeply, if at all, than one that traps itself in the perfect crystal, which gains 0.42 eV with its self-interaction avoided. So it may belong or pass to the host, and that charge may not be stable. HSE06 often makes so wide a gap too narrow, by a few tenths of an eV or, in the widest, by over 2 eV, so levels may lie further from one edge or both than is given, and one just inside the true gap may be missed.", "The search can miss holes that are trapped on separate anions, and the hybrid was given a further start for them only where its notes say so, on one choice of atoms. So a state with several holes may lie lower than any here, by some tenths of an eV or more, which would move or add levels on the valence band's side.", "This Na has no valence electron left to give once the defect's charge is −1, so at +1 the further holes are on the host's atoms."], "on DD-RSH-CAM": ["Our DFT code then relaxed the perfect cell and five of the defect's structures in DD-RSH-CAM, on the same lattice. The perfect cell's atoms moved by up to 0.04 Å, which gained 0.54 eV, and the defect's structures were given the same moves beforehand. The valence-band top and the gap of 4.78 eV are DD-RSH-CAM's by our DFT code for the crystal's own cell, whose atoms were relaxed likewise, but on a k-mesh and with its symmetry kept. That widened the gap by 0.08 eV. DD-RSH-CAM's share of exact exchange falls from 100% at short range to 24% at long range, which is the inverse of the crystal's electronic permittivity, and is half way between at 0.3 Å.", "At each structure's end our DFT code searched for a lower electronic state, with the net spin free. The atoms were held in that search, so it can miss a state that is lower only once they have moved. For the states that count it found none more than 0.03 eV lower.", "At a charge of +1 the defect was also relaxed from this hybrid's state at a charge of 0, with a further hole put on another O nearby, which gave the state that counts, whose gain on relaxing is from there. It takes the larger supercell's change at 0, whatever is said of its own charge.", "With r²SCAN, VASP also relaxed the states that are stable or nearly so in a larger supercell, of 280 atoms whose images lie 16.2 Å apart, and corrected them likewise. That changed their energies by −0.03 eV at +1, +0.03 eV at 0 and −0.02 eV at −1. DD-RSH-CAM wasn't run in that cell, and its energies at those charges are given the same changes. Any other charge takes the change of the nearest one that was repeated without a trapped carrier. Where its own hole is spread and not trapped, that state takes the change of the one without it.", "As the Fermi level rises through the gap, the defect's charge goes from +1 to 0, then −1. (+1/0) lies 1.56 eV above the valence-band top and 3.22 eV below the conduction-band bottom. (0/−1) lies 1.84 eV above the valence-band top and 2.93 eV below the conduction-band bottom.", "Counting from the valence-band top, the study from r²SCAN's energies, in HSE06's gap of 3.3 eV, has (0/−1) at 0.86 eV. That puts (0/−1) 2.41 eV below HSE06's conduction-band bottom. That study's energy at a charge of 0 isn't plain r²SCAN's, whose self-interaction tends to spread a carrier. The trapped hole's energy is taken from its orbital, as calculated in the same structure without that carrier.", "At a charge of −1, it has 6 O at 2.22 to 2.31 Å, where Zn had 6 O at 2.05 to 2.21 Å. At a charge of 0, with one unpaired electron and 89% of the atoms' spin on one O, it has 6 O at 2.20 to 2.36 Å, where Zn had 6 O at 2.05 to 2.21 Å. At a charge of +1, with two unpaired electrons and 90% of the atoms' spin on two O, it has 6 O at 2.22 to 2.33 Å, where Zn had 6 O at 2.05 to 2.21 Å.", "The defect's own relaxation in DD-RSH-CAM gained 0.55 eV at +1, 0.84 eV at 0 and 0.01 eV at −1. With self-interaction taken out, the study in r²SCAN traps a hole 0.86 eV from the valence-band top, at a charge of 0. Methods can differ by half an eV or more on such a carrier, even on one structure.", "At a charge of 0 the defect can capture an electron from the conduction-band bottom, which frees 2.93 eV. The atoms then move, by 3.2 amu^½ Å in mass-weighted distance, and give 1.42 eV to phonons, so the emission peaks at 1.51 eV. Of that relaxation, 0.30 eV is the correction for the cell's size, mostly for the ions' polarisation beyond it. The motion and its forces are only those within the cell. By the forces that set off that motion, the phonons' mean energy is 47 meV, and so the Huang–Rhys factor is 30. That makes the band 0.61 eV wide at half its height in the cold, and 0.72 eV at 300 K. The two states' parabolas cross 0.40 eV up, which is the classical barrier to capture without light. Any error in DD-RSH-CAM's gap passes into these energies. Stiff modes rule the phonons' mean energy, so the Huang–Rhys factor is a lower bound. This hybrid's light, as it's calculated here, wasn't checked against measurement.", "In the study in r²SCAN, the last hole at a charge of +1 is bound hardly more deeply, if at all, than one that traps itself in the perfect crystal, which gains 0.42 eV with its self-interaction avoided. So it may belong or pass to the host, and that charge may not be stable. In our tests on oxides of Zn, Cd or main-group metals, DD-RSH-CAM's gap was usually wider than the measured one, in nine of them by 0.7 eV on average. So this gap may be too wide, and levels may lie nearer one edge or both than is given.", "The search can miss holes that are trapped on separate anions, and the hybrid was given a further start for them only where its notes say so, on one choice of atoms. So a state with several holes may lie lower than any here, by some tenths of an eV or more, which would move or add levels on the valence band's side.", "A further hole began with its spin parallel to the others. "]}, "run_times": ["HSE06 single point, with a search for lower states, in our DFT code, 2 runs (112 atoms): 157 to 258 s each on 16 vCPUs (AMD EPYC).", "HSE06 relaxation, with a search for lower states, in our DFT code, 6 runs (112 atoms): 382 to 2,540 s each on 16 vCPUs (AMD EPYC).", "HSE06 band edges of the host in our DFT code (28 atoms): 30 s on 16 vCPUs (AMD EPYC).", "HSE06 relaxation of the host's own cell in our DFT code (28 atoms): 87 s on 8 vCPUs (AMD EPYC).", "HSE06 band edges of the host in our DFT code (28 atoms): 61 s on 8 vCPUs (AMD EPYC).", "DD-RSH-CAM single point, with a search for lower states, in our DFT code, 2 runs (112 atoms): 392 to 494 s each on 16 vCPUs (AMD EPYC, Intel Xeon).", "DD-RSH-CAM relaxation, with a search for lower states, in our DFT code, 6 runs (112 atoms): 603 to 7,231 s each on 16 vCPUs (AMD EPYC).", "DD-RSH-CAM band edges of the host in our DFT code (28 atoms): 41 s on 16 vCPUs (AMD EPYC).", "DD-RSH-CAM relaxation of the host's own cell in our DFT code (28 atoms): 169 s on 8 vCPUs (Intel Xeon).", "DD-RSH-CAM band edges of the host in our DFT code (28 atoms): 123 s on 8 vCPUs (AMD EPYC).", "HSE06 single point of a reference in our DFT code, 2 runs (1 to 2 atoms): 18 to 28 s each on 8 vCPUs (AMD EPYC).", "r²SCAN single point, with a search for lower states, in our DFT code, 3 runs (112 atoms): 59 to 201 s each on 16 vCPUs (Intel Xeon).", "r²SCAN single point of a reference in our DFT code, 2 runs (1 to 2 atoms): 4 to 6 s each on 8 vCPUs (AMD EPYC)."]}